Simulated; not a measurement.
{"subject": "InGaZnO₄ with Ta on 4% of the Zn sites (4.9×10²⁰ cm⁻³)", "series": ["Dopants on 4% of the Zn sites of InGaZnO₄ (4.9×10²⁰ cm⁻³)", "Ta on Zn in InGaZnO₄"], "host": {"name": "InGaZnO₄", "space_group": "R3m", "conventional_vectors_ang": {"a": [-1.655, 2.867, 0.0], "b": [3.311, 0.0, 0.0], "c": [0.0, 0.0, -25.765]}, "about": "Its lattice was relaxed beforehand in our DFT code, with r²SCAN. It's a crystal with its Ga and Zn in separate layers. Real IGZO has those mixed, and in transistors is mostly amorphous.", "conduction_edge_at": "Γ", "valence_edge_at": "0.33 of the way from Γ to Z"}, "cell": {"about": "One neutral dopant in a periodic cell with the undoped lattice, so the dopants form an ordered array, all of them substitutional, with no pairs, clusters or compensating defects. It doesn't show whether so much can be dissolved, or how much of it would be active in a real sample. In particular, one neutral dopant can't form a negative DX centre by taking another's electron.", "formula": "Zn24In25Ga25O100Ta", "nearest_dopants_apart_ang": 12.8, "vectors_ang": [[0.0, -9.557, -8.588], [8.277, -4.779, 8.588], [-8.277, -4.779, 8.588]]}, "structure": {"method": "r²SCAN in VASP 6.6.1 (our patched build), on a k-mesh of 2×2×2, shifted off Γ, with our own optimiser. PBEsol first relaxed 7 starts with no symmetry in a cell of 63 atoms: the dopant on its site, with its neighbours moved out or in, with a bond broken in either of two ways, and shaken. r²SCAN then relaxed the lowest few there, each with the symmetry that it nearly had, and the best once more with no symmetry and a bond stretched. That search was repeated in a cell of 28 atoms, where free electrons cost more, and its best form, if new, was tried too. The lowest, and up to five others that might be lower at this concentration, were then relaxed in this cell. A form with less symmetry is taken only if it's lower by about 0.03 eV. In r²SCAN, a dopant whose valence differs from the replaced atom's began with a moment, and unless one is given lost it, or was lower without it. A hybrid's own relaxation, which wasn't run, might trap a carrier that this leaves free.", "known_error": "The search can miss a lower form for a dopant with two or more spare electrons. ", "site": "Zn site, beside 4 O", "point_group": "3m", "keeps_the_site's_symmetry": true, "dopant's_move_ang": 0.0, "atoms'_largest_offset_from_that_point_group_ang": 0.008, "bonds_ang": ["O 1.874", "O 1.877", "O 1.877", "O 1.887"], "the_replaced_atom's_bonds_ang": ["O 1.969", "O 1.993", "O 1.993", "O 1.993"], "atoms_near_the_dopant_ang": ["Ta 0.000 0.000 0.000", "O 0.000 1.841 0.350", "O -1.595 -0.920 0.362", "O 1.595 -0.920 0.362", "O 0.000 -0.005 -1.887", "O 0.000 0.003 2.310", "Ga -1.667 -0.962 2.730", "Ga 1.667 -0.962 2.730", "Ga 0.000 1.926 2.741", "Zn 1.741 2.950 -0.052", "Zn -1.741 2.950 -0.052", "Zn 3.427 0.033 -0.053", "Zn -3.427 0.033 -0.053", "Zn -1.685 -2.984 -0.053", "Zn 1.685 -2.984 -0.053", "In 0.000 1.977 -3.125", "In -1.712 -0.990 -3.128", "In 1.713 -0.990 -3.128", "O 0.000 -3.799 0.550", "O -3.291 1.900 0.550", "O 3.291 1.900 0.550", "O 3.302 -0.007 -2.001", "O -3.302 -0.007 -2.001", "O -1.657 -2.858 -2.001", "O 1.657 -2.858 -2.001", "O 1.647 2.863 -2.002", "O -1.647 2.863 -2.002", "O -1.595 2.837 2.433", "O 1.595 2.837 2.433", "O -1.660 -2.802 2.436", "O 1.660 -2.802 2.436", "O -3.257 -0.037 2.436", "O 3.258 -0.037 2.436"]}, "lattice_strain": {"method": "r²SCAN in VASP 6.6.1 (our patched build): the doped cell's stress, less the undoped cell's and corrected for the plane waves' cutoff and the forces left on its atoms, over the host's stiffness. This is the strain that would free the cell, to first order, averaged over the dopant's orientations. It includes the free carriers' own effect. The bands below are at the undoped lattice, and the gap's further change is the undoped host's under this strain, in r²SCAN.", "known_error": "Against measured lattices, for 17 dopants in Si, Ge, diamond, GaAs, GaSb and two oxides, the median error in the strain over the dopants' density was 0.25 Å³, or 9%, with every sign right, which passed our check. In those oxides, Nb's in SrTiO₃ was 1% too large, and Sn's in In₂O₃ 37% too small. It has no layered host.", "mean_linear_strain_percent": 0.345, "by_axis_percent": {"across c": 0.199, "along c": 0.638}, "linear_strain_over_the_dopants'_density_ang3": 7.04, "gap's_further_change_eV": -0.047}, "bands": {"method": "Each method is a self-consistent run in VASP 6.6.1 (our patched build) on the structure above, with a Gaussian smearing of 0.08 eV and no spin–orbit coupling. Our own script unfolds its orbitals by projecting them on the host's Bloch states. A doped cell's band edge is where most of the weight of the host's edge state has gone, so the dopant's own states may lie in the gap beyond it. Where the dopant splits degenerate states, an edge or valley is the mean of those that fold onto one k-point of the cell. Changes are from the same cell with no dopant, and an edge's own shift is against the mean potential at the cores of the host's atoms beyond the dopant's neighbours. A share on an atom is that of the weight within all the atoms' spheres. Carriers count as free where over half of their orbital (or 35%, if that gives a whole number of them) lies on the host's few states nearest the edge, or nearly all on its nearest dozen, and the edge itself holds some. Two filled orbitals that share one such state evenly count as one. The plane waves reach 430 eV, with the PAW files Ga_d_GW, In_d_GW, O_GW, Ta_pv and Zn_GW. The undoped host's Fermi surface for that many carriers comes from fine k-meshes of its primitive cell, in the same method, at 0 K, and gives the rigid bands' values. The unfolded band's shift and slope at one pair of k-points then give the values with the dopant, and those with the same carriers in a uniform background in its place. Those points lie away from the array's Bragg planes, on HSE06's surface for the nearest of 0.5, 1, 2 or 3 carriers in the cell. An ordered array also slows an orbital just by mixing in the host's states that it folds nearby, as a random alloy wouldn't. So the slope is divided by that which the same mixture of up to 14 of the nearest would have in the rigid bands. The Fermi level and the edges keep the array's repulsion between those states, except among nearly level ones, whose mean is taken. The optical mass is ne²/ε₀ωp², with ωp unscreened, so a measured plasma edge lies lower by about √ε∞. It has no enhancement by phonons. None of these functionals has the carriers' dynamical screening, which narrows a real doped crystal's gap, and only the hybrid has part of their exchange. The absorption edge is the lowest vertical transition that the carriers don't block, whether or not it's allowed, with no excitons or band tails. The band that holds no carriers is taken to shift as its edge does. The array folds host states near the conduction edge onto each other, and the dopant's self-consistent potential mixes them. The scattering potential is the root-mean-square matrix element between those that first become nearly level, about 0.80 eV from the edge and 0.50 Å⁻¹ apart, times the cell's volume. Where a second band is nearly level at the same wavevector, the mean includes the element with it too, which may be zero by symmetry. In the Born approximation the rate of scattering between them goes as its square. It isn't a mobility, and says nothing of scattering between other states. It's left out where the dopant mixes them strongly with further levels. Levels are from the doped cell's valence edge, and their ranges are over the k-points that were run. The dopant's own are the states with over a quarter of their weight on it, within the energies that were looked at.", "known_error": "The masses missed our check against measured plasma energies: for 10 pairs of host and dopant, HSE06's median error was 32%, and the meta-GGAs' 19 to 34%. In HSE06, Mo in In₂O₃ got no mass, and counts as a miss. P in Ge was within 1%, Sn in In₂O₃ about 10% too light, C in GaAs 45% too heavy, and Nb in SrTiO₃ 65% too light. Two labs' masses for Al in ZnO themselves differ by a factor of 1.8. The rise of the absorption edge, or of the Fermi level over the valence edge, missed our check: for 10 donors in oxides and GaN, HSE06's was always above the measured one, by a median of 0.24 eV, or 82%, and the meta-GGAs' by 0.23 to 0.29 eV. It had the right order in 39 of the 41 pairs of one lab's samples that differ by over 0.05 eV. The gap's narrowing by carriers missed our check: for Si in β-Ga₂O₃ and Zn in GaAs, HSE06 gave only about 12% of that inferred from measurements, and the meta-GGAs about 5%. In our tests on F in ZnO and Al in Si, a cutoff of 620 eV with finer grids moved the meta-GGAs' change of gap, Fermi level and mass by at most 1%. For Al in 54 atoms of Si, a finer k-mesh moved HSE06's by 3%, 1% and under 1%. The array's shape matters. For 147 dopants in two shapes of cell, scaled to one concentration, r²SCAN's change of gap differed by a median of 0.012 eV (28% of it), and for one in ten by over 0.04 eV, or more than its own size. Between two shapes of cell, for 120 donors and acceptors in r²SCAN, the dopant's effect on the Fermi level differed by a median of 0.006 eV (2% of its depth), and for one in ten by over 0.04 eV (9%). Its effect on the mass differed by under 4% of the mass for nine in ten.", "r²SCAN, a meta-GGA": {"k_mesh": "3×3×3, through Γ", "spin": "It was run without spin.", "outcome": "Each dopant gives 3 free electrons to the host's conduction band, or 1.5×10²¹ cm⁻³.", "undoped_gap_eV": 1.749, "gap_change_eV": -0.043, "conduction_edge": {"shift_eV": -0.059, "weight_kept_percent": 99, "on_the_dopant_percent": 0.3}, "valence_edge": {"shift_eV": -0.016, "weight_kept_percent": 80, "on_the_dopant_percent": 0.0}, "free_electrons": {"with_the_dopant": {"fermi_level_above_the_conduction_edge_eV": 1.372, "fermi_level_above_the_valence_edge_eV": 3.079, "absorption_edge's_rise_eV": 1.345, "optical_mass_in_electron_masses": 0.489, "unscreened_plasma_energy_eV": 2.04}, "undoped_in_a_uniform_background": {"gap_change_eV": -0.001, "fermi_level_above_the_conduction_edge_eV": 1.395, "absorption_edge's_rise_eV": 1.409, "optical_mass_in_electron_masses": 0.484, "unscreened_plasma_energy_eV": 2.05}, "undoped_with_rigid_bands": {"fermi_level_above_the_conduction_edge_eV": 1.388, "absorption_edge's_rise_eV": 1.403, "optical_mass_in_electron_masses": 0.485, "optical_mass_by_axis": {"across c": 0.452, "along c": 0.565}, "unscreened_plasma_energy_eV": 2.05, "states_at_the_fermi_level_per_eV_cm3": 2.2e+21}}, "band_at_the_fermi_surface": {"slope_over_the_undoped_band's": 0.99, "with_only_the_seven_nearest_put_down_to_the_array": 0.99, "with_the_array's_own_slowing": 0.98, "weight_kept_percent": 96, "on_the_dopant_percent": 0.5, "on_the_replaced_atom_when_undoped_percent": 0.3}, "scattering_potential_for_electrons_eV_ang3": 94.0, "dopant's_own_levels": [{"shell": "d", "lies": "in the conduction band", "mean_eV": 3.88, "range_eV": [3.79, 4.05], "filled_percent": 0, "on_the_dopant_percent": 58}], "energies_looked_at_eV": [-1.1, 5.2]}, "TASK, a meta-GGA made for band gaps": {"k_mesh": "3×3×3, through Γ", "spin": "It was run without spin.", "outcome": "Each dopant gives 3 free electrons to the host's conduction band, or 1.5×10²¹ cm⁻³.", "undoped_gap_eV": 2.668, "gap_change_eV": -0.084, "conduction_edge": {"shift_eV": -0.107, "weight_kept_percent": 98, "on_the_dopant_percent": 0.3}, "valence_edge": {"shift_eV": -0.023, "weight_kept_percent": 81, "on_the_dopant_percent": 0.0}, "free_electrons": {"with_the_dopant": {"fermi_level_above_the_conduction_edge_eV": 1.29, "fermi_level_above_the_valence_edge_eV": 3.874, "absorption_edge's_rise_eV": 1.227, "optical_mass_in_electron_masses": 0.501, "unscreened_plasma_energy_eV": 2.01}, "undoped_with_rigid_bands": {"fermi_level_above_the_conduction_edge_eV": 1.299, "absorption_edge's_rise_eV": 1.32, "optical_mass_in_electron_masses": 0.494, "optical_mass_by_axis": {"across c": 0.451, "along c": 0.609}, "unscreened_plasma_energy_eV": 2.03, "states_at_the_fermi_level_per_eV_cm3": 2.2e+21}}, "band_at_the_fermi_surface": {"slope_over_the_undoped_band's": 0.99, "with_only_the_seven_nearest_put_down_to_the_array": 0.98, "with_the_array's_own_slowing": 0.97, "weight_kept_percent": 95, "on_the_dopant_percent": 1.0, "mostly_in_its_shell": "d", "on_the_replaced_atom_when_undoped_percent": 0.3}, "scattering_potential_for_electrons_eV_ang3": 120.0, "dopant's_own_levels": [{"shell": "d", "lies": "in the conduction band", "mean_eV": 4.3, "range_eV": [4.22, 4.46], "filled_percent": 0, "on_the_dopant_percent": 62}, {"shell": "d", "lies": "in the conduction band", "mean_eV": 5.96, "range_eV": [5.92, 6.03], "filled_percent": 0, "on_the_dopant_percent": 46}], "energies_looked_at_eV": [-1.2, 6.1]}, "LAK, a meta-GGA made for gaps and bonding": {"k_mesh": "3×3×3, through Γ", "spin": "It was run without spin.", "outcome": "Each dopant gives 3 free electrons to the host's conduction band, or 1.5×10²¹ cm⁻³.", "undoped_gap_eV": 1.98, "gap_change_eV": -0.036, "conduction_edge": {"shift_eV": -0.048, "weight_kept_percent": 99, "on_the_dopant_percent": 0.3}, "valence_edge": {"shift_eV": -0.012, "weight_kept_percent": 80, "on_the_dopant_percent": 0.0}, "free_electrons": {"with_the_dopant": {"fermi_level_above_the_conduction_edge_eV": 1.342, "fermi_level_above_the_valence_edge_eV": 3.287, "absorption_edge's_rise_eV": 1.322, "optical_mass_in_electron_masses": 0.489, "unscreened_plasma_energy_eV": 2.04}, "undoped_in_a_uniform_background": {"gap_change_eV": 0.019, "fermi_level_above_the_conduction_edge_eV": 1.362, "absorption_edge's_rise_eV": 1.396, "optical_mass_in_electron_masses": 0.483, "unscreened_plasma_energy_eV": 2.05}, "undoped_with_rigid_bands": {"fermi_level_above_the_conduction_edge_eV": 1.359, "absorption_edge's_rise_eV": 1.374, "optical_mass_in_electron_masses": 0.483, "optical_mass_by_axis": {"across c": 0.451, "along c": 0.563}, "unscreened_plasma_energy_eV": 2.05, "states_at_the_fermi_level_per_eV_cm3": 2.2e+21}}, "band_at_the_fermi_surface": {"slope_over_the_undoped_band's": 0.99, "with_only_the_seven_nearest_put_down_to_the_array": 0.99, "with_the_array's_own_slowing": 0.98, "weight_kept_percent": 96, "on_the_dopant_percent": 0.5, "mostly_in_its_shell": "d", "on_the_replaced_atom_when_undoped_percent": 0.4}, "scattering_potential_for_electrons_eV_ang3": 100.0, "dopant's_own_levels": [{"shell": "d", "lies": "in the conduction band", "mean_eV": 4.04, "range_eV": [3.98, 4.07], "filled_percent": 0, "on_the_dopant_percent": 63}], "energies_looked_at_eV": [-1.2, 5.4]}, "no_result": {"HSE06": "It wasn't run in this cell."}, "agreement": "The methods agree on the number of free carriers. At the undoped lattice the gap narrows in r²SCAN, TASK and LAK. Against the rigid bands', the optical mass changes by no more than 8% in r²SCAN, TASK and LAK."}, "run_times": ["PBEsol relaxation of a doped cell in VASP, 14 runs (28 to 63 atoms): 106 to 1,637 s each on 8 vCPUs (AMD EPYC).", "r²SCAN relaxation of a doped cell in VASP, 19 runs (28 to 175 atoms): 359 to 19,861 s each on 32 vCPUs (AMD EPYC, Intel Xeon).", "r²SCAN relaxation of a doped cell in VASP (28 atoms): 881 s on 8 vCPUs (Intel Xeon).", "r²SCAN relaxation of a doped cell in VASP (28 atoms): 1,314 s on 16 vCPUs (Intel Xeon).", "r²SCAN bands of the doped cell in VASP (175 atoms): 6,347 s on 32 vCPUs (AMD EPYC).", "r²SCAN stress of the doped cell in VASP (175 atoms): 14,350 s on 32 vCPUs (AMD EPYC).", "r²SCAN stress of the undoped cell in VASP (175 atoms): 6,287 s on 32 vCPUs (AMD EPYC).", "r²SCAN bands of the undoped cell in VASP (175 atoms): 4,725 s on 32 vCPUs (AMD EPYC).", "r²SCAN bands of the undoped cell with carriers in a uniform background in VASP (175 atoms): 4,446 s on 32 vCPUs (AMD EPYC).", "TASK bands of the doped cell in VASP (175 atoms): 11,335 s on 32 vCPUs (AMD EPYC).", "TASK bands of the undoped cell in VASP (175 atoms): 14,539 s on 32 vCPUs (AMD EPYC).", "the undoped cell's bands in VASP, with no result, 2 runs: 12,903 to 21,796 s each on 32 vCPUs (AMD EPYC).", "LAK bands of the doped cell in VASP (175 atoms): 6,667 s on 32 vCPUs (AMD EPYC).", "LAK bands of the undoped cell in VASP (175 atoms): 4,156 s on 32 vCPUs (AMD EPYC).", "LAK bands of the undoped cell with carriers in a uniform background in VASP (175 atoms): 4,278 s on 32 vCPUs (AMD EPYC)."]}